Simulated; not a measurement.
{"formula": "Sc2CSb", "space_group": "P6_3/mmc", "property": "optical response and colour of a metal", "method": {"name": "r²SCAN", "program": "dft", "known_error": "In our tests on 21 metals, its reflectance near 633 nm missed the measured one by 4 percentage points in the median, but by 19 to 28 in copper, TiN and AuAl₂, and in an earlier test by 38 in VN."}, "notes": ["The spectrum is that of independent particles, without local fields or spin–orbit coupling. The free electrons' damping isn't calculated, but taken as 0.1 eV. The transitions between bands are smeared by 0.1 eV, and their lifetimes, which would smooth peaks and dips, are left out.", "A reflectance is a flat surface's at normal incidence, and the colour is that of its mirror reflection in daylight. They and ε are means over polarisations. The film is free-standing and has that mean ε, and the sunlight is AM1.5G. The sphere is far smaller than the wavelength, and a value for a range is a mean over photon energy.", "The lowest plasmon is taken as the first energy at which ε₁ rises through zero with an ε₂ under 2, or under 5 if that zero is sharp. The strongest peak of energy loss can lie far higher. Over 8 eV ε₁ often grazes zero, so the plasmon can be many eV wide, and another zero could have counted. Its energy hasn't been tested against measurement."], "values": {"unscreened_plasma_energy_of_free_electrons_eV": 4.54, "least_unscreened_plasma_energy_over_polarisations_eV": 1.29, "polarisation_of_plasmon_and_onset": "across c", "lowest_plasmon_eV": 14.77, "interband_onset_eV": null, "reflectance_percent": {"450 nm": 48, "550 nm": 51, "633 nm": 52, "650 nm": 53}, "permittivity_at_633_nm": {"ε1": 2.5, "ε2": 13}, "interband_ε2": {"0.5 eV": 26, "0.75 eV": 27, "1 eV": 35, "1.25 eV": 20, "1.5 eV": 15, "2 eV": 13, "3 eV": 8.6, "5 eV": 7.5}, "colour_CIELAB": {"L*": 77, "a*": 0, "b*": 3, "C*": 3}, "sunlight_absorbed_by_an_opaque_piece_percent": 44, "daylight_through_a_10_nm_film_percent": 32, "width_of_hyperbolic_range_eV": 0.0, "absorption_of_a_small_sphere_in_water_um2_per_um3": {"400 to 700 nm": 19, "700 to 1350 nm": 4.2}, "mean_interband_ε2_from_800_to_2500_nm": 25}, "structure": {"cell": {"a": 3.42, "c": 14.209}, "sites": [["Sc", "4f", "1/3", "2/3", 0.5841], ["C", "2a", 0, 0, 0], ["Sb", "2c", "1/3", "2/3", 0.25]], "relaxed_in": "r²SCAN", "starting_structure": "a calculated one, made by putting other elements into a structure from the Materials Project or the Crystallography Open Database and relaxing it with the learned potential PET-OMat"}, "ground_state": {"method": "r²SCAN", "program": "dft", "energy_above_hull_meV_per_atom": 5, "magnetic_order": "none"}, "notes_on_the_results": {"notes": ["The free electrons' plasma energy is 4.54 eV (5.5 across c and 1.3 along c). The plasmon is given for light polarised across c, where the crystal conducts best. That polarisation's ε₁ first rises through zero at 3.48 eV, but with an ε₂ of 6.6 that is too damped to count as a plasmon. The lowest zero that is sharp, or has little loss, is the plasmon at 14.77 eV.", "Up to 8 eV, the mean ε₂ of the transitions between bands has local peaks of 35 at 1.0 eV, 11 at 4.5 eV, 10 at 5.4 eV and 7.2 at 7.1 eV. For light polarised across c, the ε₂ of the transitions between bands is already over 1 at 0.3 eV, the lowest energy that is looked at, so no onset is given. A clear window, in which it stays under 1 just above the plasmon, is looked for only where the plasmon lies under 5 eV.", "At 633 nm, by axis, ε is −4.9 + 13i across c and 17 + 13i along c. Depending on the polarisation, it reflects 56% across c and 44% along c, a contrast of 12 points.", "Between 0.5 and 5 eV, a small sphere of it in water absorbs with its most prominent peak at 4.92 eV, where its cross-section for each volume is 66 μm² per μm³ and ε is −2.0 + 6.5i for the polarisation that absorbs most. The sphere's plasmon needs ε₁ near −3.5 and a small ε₂.", "From 0.3 eV, the lowest energy that is looked at, to 3.47 eV, ε₁ is negative for one polarisation and positive for another, and that is the widest of several such stretches. But to count as hyperbolic it has to be larger in size than ε₂ in both, and no such range is 0.05 eV wide. Within that stretch it comes nearest at 1.28 eV, where ε is −24 + 26i across c and 13 + 7.1i along c."]}, "run_times": {"this_property": ["r²SCAN single point with independent-particle optics (8 atoms, 507 k-points, 63 empty bands, k·p interpolation between the k-points): 17 min on 4 vCPUs (AMD EPYC)."]}}